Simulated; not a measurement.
{"property": "capture of carriers at a defect's level", "host": "Hf₀.₅Zr₀.₅O₂ in hafnia's polar orthorhombic form, with Hf and Zr in alternate (001) planes", "formula": "HfZrO4", "space_group": "Pc", "defect": "C on a site of O next to Sc on a site of Hf", "symbol": "C_O–Sc_Hf", "level": "(+3/+2)", "lies_on": "site 3 of O's 4 kinds (2 Hf and 2 Zr at a mean 2.19 Å in the crystal)", "method": "Every value is calculated by DFT, and not measured, in our plane-wave PAW DFT code. Each is under its method's name: the screened hybrid HSE06; DD-r²SCAN, which is r²SCAN with a share of 1/ε∞ = 0.205 of unscreened exact exchange; the middle-range hybrid HISS; or plain r²SCAN, whose gap is too narrow. The cell has 144 sites, on r²SCAN's lattice, with one mean-value k-point and smooth cutoffs centred on 510 eV (HSE06 and HISS) and 540 eV (DD-r²SCAN and r²SCAN). Each charge's start came from a search of many sites, shapes and spins in r²SCAN and HSE06, on an earlier build. HSE06 relaxed those starts. To find two states that a downhill path joins, one charge's structure is then given the other charge and relaxed. Each method relaxed both states at those spins, and followed each along the line through the minima, with closed shells kept unpolarised. Lower electronic states were searched for at both minima's structures, and not at the other points. The points take a looser SCF tolerance than the default, which moved a test's energy by under 0.2 meV. Where the carrier leaves its orbital on the defect, the difference of the two curves is extended as a straight line. Levels have Kumagai and Oba's correction (Phys. Rev. B 89, 195205), and count from that method's own band edges. The ions beyond the cell are added, as a second vibration that a point charge displaces, to the relaxation energies, Huang–Rhys factors, light, barriers and cross-sections. Cross-sections follow Alkauskas, Yan and Van de Walle (Phys. Rev. B 90, 075202), on each method's anharmonic curves. All take HSE06's electron–phonon coupling with the bands within 26 meV of the edge, uncorrected for the cell's charge, and a point charge's Sommerfeld factor at HSE06's harmonic mean mass. That analysis is by our own code. There is no spin–orbit coupling, dispersion term, vibrational entropy or narrowing of the gap by vibrations.", "lab_check": {"result": "This kind missed most of the marks that were set before it was compared with measurements. Only its levels passed. The figures are HSE06's, mostly for Si, Ge and GaN, and no gate oxide or silicon nitride was checked.", "levels": "Passed in HSE06 and DD-r²SCAN, and missed in the other two. 55 of 57 were found, and missed by 0.13 eV on average (10% of the gap), and by up to 0.67. DD-r²SCAN's missed by 0.13, HISS's by 0.18 and r²SCAN's by 0.28. Differences within a host missed by 0.14 eV, which is 90% of their mean size, though those over 0.2 eV had the right sign in 93% of pairs. The only three in oxides (Ga₂O₃ and ZnO) were all about 0.4 eV too shallow (34 to 71% of their depth). HSE06's gaps of GaN and AlN are 8% too narrow, and the other hybrids' 5 to 16% too wide. Oxides' gaps may be further off.", "relaxation_energies": "Missed. 20 were too large by 0.17 eV on average (53% of the measured mean), as an offset and not a factor, and the other hybrids' were larger still. In GaN about 0.07 eV of that comes from how the measured ones are defined. Changes within a host were good to 28%, and those over 0.1 eV had the right sign in 96% of pairs. Ten phonon energies were 37% too low, largely as they leave out the ions beyond the cell.", "light": "Missed. All 16 energies were too low, by 0.45 eV on average (17%; DD-r²SCAN's missed by 12% and HISS's by 11%) and by up to 1.3 in ZnO, though changes over 0.2 eV within a host all had the right sign. Ten widths in GaN were within 11% on average, but their order was unreliable.", "cross_sections": "Missed badly. 30 of 44 got a value. The 16 that release under three times their relaxation energy were off by a median factor of 10, and by up to 10⁵. The other 14 were off by a median factor of about 6,000, and by up to 10¹⁰ or more, nearly all too low, as were all 7 at attractive centres.", "barriers": "Missed. The cross-sections' own had a value for only 11, which missed by 0.02 eV on average, or as much as their size. Of the 16 classical barriers on the curves, 8 were under 0.1 eV, and the rest were 0.12 to 2.3 eV. So a high barrier or a small cross-section here doesn't show that the real capture is slow."}, "known_error": "A random sample, of 69 levels of 25 defects, was repeated in HSE06 in a cell about twice as large, at one k-point. In gaps over 2 eV the levels moved by 0.3% of the gap on average, the relaxation energies by 1.5% of their mean and the barriers by 5% of theirs. In narrower gaps those were 1.3%, 7% and 27%, the last mostly in a few cases. Cross-sections typically moved under twofold, but at worst by over 10⁵ (in Ge). By the later, fuller set of those repeats, about one in nine distances between the minima, and one in seven Huang–Rhys factors, moved by 10% or more. Searching 26 crossings in all coordinates changed their barriers by about 20% of their mean, and lowered 5 by over 0.1 eV. In a small cell, VASP's HSE06 repeated 172 sums of the two relaxation energies to 0.3% of their mean in the wider gaps, and to 0.5% in the narrower. In one more it ended in another electronic state, and was 55% higher. A barrier that rests on an extended curve is rough. Searching 61 defects again, with three times the random moves, found a lower state at 7 of their 183 stable charges (4%).", "definitions": "Q is the mass-weighted distance along the straight line from the higher charge's minimum (x = 0) to the lower's (x = 1). A charge's relaxation energy is its energy at the other's structure above its own minimum. Its phonon energy is from the cell's curvature along Q about that minimum, and its Huang–Rhys factor counts the phonons in its relaxation. A barrier on the curves is the least classical energy at which the two states meet, with the carrier at its band's edge. Tunnelling or a crossing off the line can make a real activation energy far lower, and a repulsive centre's field adds to it. Marcus's is (released − λ)²/4λ, for the mean relaxation energy λ, where the two are within twofold. A capture is inverted if it releases more than the final charge's relaxation energy. Light's energies are vertical ones, between the level and that band's edge. They're given where they lie in the gap and both charges keep the carrier on the defect, and don't show that it glows. A width is at half height, for a Gaussian. It takes one vibration along the line for all those in the cell, and so is narrower than they would give wherever soft and stiff ones both take part. A cross-section is for direct capture by many phonons alone, into one final structure, and is the coefficient over √(3kT/m), with the density-of-states mass. It leaves out capture through excited or hydrogen-like states, other vibrations, Auger capture and light, so a real one can be far larger. The carrier is taken to be in its band, though many oxides trap holes by themselves. A host's atom between the sites, with an empty site beside it, has sometimes just swung aside by about 1 Å, with its bonds whole. A small v is a vacancy.", "notes_with_values_in_HSE06_unless_they_name_another_method": ["In this host HSE06 traps a hole with no defect, about 0.35 eV from its band's edge. So a defect binds one only by as much as its level is deeper than that.", "Some of these results are doubtful; see the notes after them."], "band_gap_eV": {"HSE06": 5.62, "DD-r²SCAN": 6.33, "HISS": 6.49, "r²SCAN": 4.47}, "level_above_valence_band_eV": {"HSE06": 4.51, "DD-r²SCAN": 4.87, "HISS": 5.18, "r²SCAN": 3.68}, "distance_between_the_minima_u½Å": {"HSE06": 4.37, "DD-r²SCAN": 4.2, "HISS": 4.13, "r²SCAN": 4.17}, "longest_move_of_an_atom_Å": {"HSE06": 0.29, "DD-r²SCAN": 0.28, "HISS": 0.28, "r²SCAN": 0.28}, "part_of_each_relaxation_energy_from_ions_beyond_the_cell_eV": 0.29, "states": [{"charge": 3, "net_spin_μB": 0, "structure_in_HSE06": "One O lies between the sites, with 1 C at 1.40 Å, 1 Sc at 2.16 Å, 1 Hf at 2.25 Å, 5 O at 2.29 to 2.91 Å and 1 Zr at 2.73 Å. One C lies between the sites, with 3 O at 1.40 to 1.45 Å, 1 Zr at 2.22 Å, 1 Sc at 2.55 Å and 1 Hf at 2.76 Å. One Sc lies 0.35 Å from a 7-fold site of Hf, with 6 O at 2.01 to 2.16 Å and 1 C at 2.55 Å. A 4-fold site of O is empty, 1.13 Å from the O, 2.49 Å from the C and 2.26 Å from the Sc. A 4-fold site of O is empty, 1.60 Å from the O, 1.45 Å from the C and 2.57 Å from the Sc. The two empty sites are 2.53 Å apart. Of the host's other atoms, these have drawn together: Hf–O from 3.28 to 2.60 Å and Zr–O from 3.23 to 2.48 Å.", "relaxation_energy_eV": {"HSE06": 1.18, "DD-r²SCAN": 1.21, "HISS": 1.24, "r²SCAN": 1.07}, "phonon_energy_meV": {"HSE06": 21, "DD-r²SCAN": 22, "HISS": 23, "r²SCAN": 21}, "Huang_Rhys_factor": {"HSE06": 45.0, "DD-r²SCAN": 45.0, "HISS": 45.0, "r²SCAN": 41.0}}, {"charge": 2, "net_spin_μB": 1, "structure_in_HSE06": "One O lies between the sites, with 1 C at 1.38 Å, 1 Sc at 2.11 Å, 1 Hf at 2.18 Å and 3 O at 2.25 to 2.69 Å. One C lies between the sites, with 3 O at 1.38 to 1.45 Å, 1 Zr at 2.18 Å, 1 Sc at 2.59 Å and 1 Hf at 2.74 Å. One Sc lies 0.33 Å from a 7-fold site of Hf, with 6 O at 2.03 to 2.20 Å and 1 C at 2.59 Å. A 4-fold site of O is empty, 1.33 Å from the O, 2.65 Å from the C and 2.22 Å from the Sc. A 4-fold site of O is empty, 1.39 Å from the O, 1.49 Å from the C and 2.55 Å from the Sc. The two empty sites are 2.53 Å apart.", "relaxation_is_a_rough_one_from_an_extended_curve_in": "HSE06, DD-r²SCAN and r²SCAN", "relaxation_energy_eV": {"HSE06": 1.07, "DD-r²SCAN": 1.14, "HISS": 1.15, "r²SCAN": 1.0}, "phonon_energy_meV": {"HSE06": 22, "DD-r²SCAN": 23, "HISS": 24, "r²SCAN": 21}, "Huang_Rhys_factor": {"HSE06": 40.0, "DD-r²SCAN": 41.0, "HISS": 40.0, "r²SCAN": 37.0}}], "electron_capture": {"reaction": "C_O–Sc_Hf(+3) + e⁻ → C_O–Sc_Hf(+2)", "centre": "attractive", "energy_released_eV": {"HSE06": 1.11, "DD-r²SCAN": 1.46, "HISS": 1.32, "r²SCAN": 0.78}, "barrier_rests_on_an_extended_curve_in": "HSE06, DD-r²SCAN, HISS and r²SCAN", "barrier_on_the_curves_eV": {"HSE06": 0.0, "DD-r²SCAN": 0.03, "HISS": 0.0, "r²SCAN": 0.01}, "Marcus's_barrier_eV": {"HSE06": 0.0, "DD-r²SCAN": 0.02, "HISS": 0.0, "r²SCAN": 0.02}, "emitted_light_eV": {"HISS": 0.17}, "absorbed_light_that_frees_the_carrier_eV": {"HSE06": 2.28, "DD-r²SCAN": 2.67, "HISS": 2.56, "r²SCAN": 1.86}, "doubts_on_the_cross_section": "A value over 2.4e-14 cm² passes what s-wave scattering allows at 300 K, so it only shows that the capture is very fast.", "direct_multiphonon_cross_section_at_300_K_cm²": {"HSE06": 1.4e-12, "DD-r²SCAN": 6.2e-13, "HISS": 1.1e-12, "r²SCAN": 7.6e-13}, "its_range_among_the_hybrids_in_decades": 0.4, "in_HSE06": {"coupling_eV_per_u½Å": 0.03, "coupling_taken_at": "C_O–Sc_Hf(+2)", "Sommerfeld_factor_at_300_K": 28.0, "coefficient_at_300_K_cm³_per_s": 1.2e-05, "cross_section_cm²": {"150 K": 3.2e-12, "450 K": 8.4e-13}, "its_activation_energy_near_300_K_eV": -0.03}}, "hole_capture": {"reaction": "C_O–Sc_Hf(+2) + h⁺ → C_O–Sc_Hf(+3)", "centre": "repulsive", "energy_released_eV": {"HSE06": 4.51, "DD-r²SCAN": 4.87, "HISS": 5.18, "r²SCAN": 3.68}, "barrier_on_the_curves_eV": {"HSE06": "over 2.5", "DD-r²SCAN": "over 2.5", "HISS": "over 2.5"}, "Marcus's_barrier_eV": {"HSE06": "over 2.5", "DD-r²SCAN": "over 2.5", "HISS": "over 2.5", "r²SCAN": 1.69}, "emitted_light_eV": {"HSE06": 3.33, "DD-r²SCAN": 3.66, "HISS": 3.94, "r²SCAN": 2.61}, "its_width_at_0_K_eV": {"HSE06": 0.47, "DD-r²SCAN": 0.48, "HISS": 0.48, "r²SCAN": 0.46}, "absorbed_light_that_frees_the_carrier_eV": {"HISS": 6.33}, "doubts_on_the_cross_section": "In HSE06 the capture releases over three times its relaxation energy, where one vibration gives far too little, and other routes usually take over.", "direct_multiphonon_cross_section_at_300_K_cm²": {"HSE06": "under 1e-24", "DD-r²SCAN": "under 1e-24", "HISS": "under 1e-24", "r²SCAN": "under 1e-24"}, "in_HSE06": {"coupling_eV_per_u½Å": 0.01, "coupling_taken_at": "C_O–Sc_Hf(+2)", "Sommerfeld_factor_at_300_K": 0.00048}}, "agreement_between_methods": {"the_level_lies": {"in the gap's upper half": "HSE06, DD-r²SCAN, HISS and r²SCAN"}, "the_lower_barrier_on_the_curves_is": {"the electron's": "HSE06, DD-r²SCAN, HISS and r²SCAN"}, "the_electron's_capture_is": {"inverted": "HSE06, DD-r²SCAN and HISS", "not inverted": "r²SCAN"}, "the_hole's_capture_is": {"inverted": "HSE06, DD-r²SCAN, HISS and r²SCAN"}, "range_of_λ_among_the_hybrids_as_percent_of_its_mean": 6}, "atoms_in_HSE06": {"orbital_that_takes_the_carrier": "By Löwdin's projections at x = 0.5 and one k-point, which can make like atoms differ, it has 56% on Zr4 (mostly d), 7% on Sc1 (mostly d), 6% on Hf1 (mostly d) and 6% on Zr3 (mostly d), and 5% on the half of the atoms that is furthest from the defect.", "bonds_and_near_distances_that_change_most_Å_from_+3_to_+2": ["Zr4–O13 2.481 → 3.033", "Hf1–O12 2.601 → 2.914", "Zr3–O1 2.730 → 2.918", "Zr4–O11 2.018 → 2.148", "O10–Zr5 2.152 → 2.073", "O8–Hf2 2.390 → 2.314"], "columns": "atom | place at x = 0, in Å from the defect's middle | move to x = 1, in Å | moments at x = 0 and 1, in μB | Bader charges likewise", "nearest_atoms": ["O1 | -0.47 0.14 0.34 | 0.01 -0.02 -0.22 | 0.00 0.04 | -1.32 -1.36", "C1 | -0.76 -0.74 -0.70 | 0.00 -0.08 -0.13 | 0.00 0.01 | 1.06 1.11", "Sc1 | 1.60 -0.47 0.22 | -0.03 0.03 0.02 | 0.00 0.08 | 2.15 2.12", "O2 | 0.18 -1.82 -0.64 | 0.01 -0.05 -0.05 | 0.00 0.00 | -1.29 -1.30", "O3 | -2.04 -1.40 -0.54 | -0.01 -0.05 -0.06 | 0.00 0.00 | -1.27 -1.27", "O4 | 3.04 -1.54 -0.69 | -0.01 0.02 0.01 | 0.00 0.00 | -1.36 -1.37", "O5 | 1.86 -1.47 1.98 | -0.01 0.02 0.02 | 0.00 0.01 | -1.35 -1.36", "O6 | 2.53 0.94 1.41 | 0.07 -0.01 -0.01 | 0.00 0.02 | -1.39 -1.40", "O7 | 2.30 0.88 -1.20 | 0.01 0.02 0.00 | 0.00 0.00 | -1.40 -1.40", "Zr1 | -1.75 -0.46 -2.67 | -0.03 -0.02 -0.06 | 0.00 0.00 | 2.60 2.58", "Hf1 | -1.53 2.12 0.26 | 0.10 -0.06 -0.04 | 0.00 0.08 | 2.77 2.74", "O8 | -0.24 0.60 3.65 | -0.05 -0.05 0.12 | 0.00 0.03 | -1.41 -1.43", "Zr2 | 1.03 2.00 -2.47 | 0.01 -0.01 -0.02 | 0.00 0.00 | 2.72 2.71", "O9 | 0.28 2.77 -0.67 | 0.05 0.02 0.00 | 0.00 0.01 | -1.39 -1.40", "Zr3 | -1.73 -0.55 2.66 | 0.00 0.02 0.01 | 0.00 0.07 | 2.74 2.71", "O10 | -0.68 2.82 1.96 | -0.12 0.07 -0.01 | 0.00 0.03 | -1.38 -1.40", "Zr4 | 1.20 2.16 2.91 | -0.13 -0.17 -0.20 | 0.00 0.50 | 2.74 2.34", "O11 | 0.36 2.96 4.56 | 0.03 -0.03 -0.05 | 0.00 0.01 | -1.35 -1.37", "Hf2 | 1.29 -0.48 5.13 | -0.01 0.04 0.01 | 0.00 0.00 | 2.79 2.79", "O12 | -3.26 3.45 1.69 | -0.13 0.10 0.11 | 0.00 0.00 | -1.39 -1.38", "Zr5 | -1.67 4.61 2.63 | -0.02 0.03 0.00 | 0.00 0.01 | 2.75 2.75", "O13 | 2.87 3.44 4.22 | 0.15 0.14 0.17 | 0.00 0.01 | -1.40 -1.38"]}, "curves_in_HSE06": {"columns": "x | Q in u½Å | the cell's energy in eV above its own minimum, of C_O–Sc_Hf(+3) | of C_O–Sc_Hf(+2). Brackets mark a point that the curve leaves out, as one charge's electrons are changing their state there or before it, and a dash one that wasn't obtained.", "points": ["-1.19 | -5.21 | 2.682 | –", "-0.96 | -4.17 | 1.468 | –", "-0.69 | -3.01 | 0.657 | –", "-0.39 | -1.68 | 0.177 | (0.929)", "0.00 | 0.00 | 0.000 | (0.694)", "0.25 | 1.09 | 0.061 | 0.474", "0.50 | 2.18 | 0.232 | 0.234", "0.75 | 3.27 | 0.508 | 0.063", "1.00 | 4.37 | 0.892 | 0.000", "1.38 | 6.02 | 1.702 | 0.165", "1.71 | 7.48 | 2.670 | 0.619", "2.05 | 8.95 | 3.919 | 1.415", "2.40 | 10.47 | 5.499 | 2.611"]}, "host_crystal": {"primitive_cell_Å": ["0.0000 5.0511 0.0000", "-0.0077 0.0000 5.0781", "5.2654 0.0000 -0.0080"], "supercell_matrix": [[-2, 1, -1], [1, -2, -1], [-1, -2, 1]], "nearest_image_Å": 12.5, "means_over_directions_in_r²SCAN": {"optical_permittivity": 4.88, "static_permittivity": 23.6, "mean_longitudinal_optical_phonon_meV": 83}, "masses_of_one_band_and_valley_in_HSE06": {"electron": {"density_of_states": 1.8, "harmonic_mean": 1.8}, "hole": {"density_of_states": 2.5, "harmonic_mean": 1.7}}}, "notes_on_the_results": {"notes_with_values_in_HSE06_unless_they_name_another_method": ["In C_O–Sc_Hf(+3), C has left its site.", "This C_O–Sc_Hf(+2) lies 1.34 eV above the lowest that was found at that charge, which lies on site 1 of O's 4 kinds (1 Hf and 2 Zr at a mean 2.11 Å in the crystal). The level between the two charges' lowest states, which needs a change of site, is at 3.17 eV from the valence band's edge.", "In C_O–Sc_Hf(+2), C has left its site.", "In HISS and r²SCAN the carrier changes its orbital on the defect between the minima. The curves keep to one orbital, so barriers beyond that change are less sure."]}, "run_times": ["HSE06 relaxation and search for lower electronic states in our DFT code, 4 runs (144 atoms): 29 to 45 s each on one H100.", "HSE06 in our DFT code: both charges' relaxations, the points of both curves, and the searches for lower electronic states (144 atoms): 207 s on one H100.", "HSE06 relaxation of the perfect supercell, and band edges in the primitive cell, in our DFT code (144 atoms): 24 s on one H200.", "HSE06 electron–phonon couplings with the band edges in our DFT code (144 atoms): 142 s on one H100.", "DD-r²SCAN in our DFT code: both charges' relaxations, the points of both curves, and the searches for lower electronic states (144 atoms): 265 s on one H100.", "DD-r²SCAN relaxation of the perfect supercell, and band edges in the primitive cell, in our DFT code (144 atoms): 24 s on one H200.", "HISS in our DFT code: both charges' relaxations, the points of both curves, and the searches for lower electronic states (144 atoms): 331 s on one H100.", "HISS relaxation of the perfect supercell, and band edges in the primitive cell, in our DFT code (144 atoms): 34 s on one H200.", "r²SCAN in our DFT code: both charges' relaxations, the points of both curves, and the searches for lower electronic states (144 atoms): 1,245 s on 32 vCPUs (AMD EPYC 9755).", "r²SCAN relaxation of the perfect supercell, and band edges in the primitive cell, in our DFT code (144 atoms): 17 s on 32 vCPUs (AMD EPYC)."]}